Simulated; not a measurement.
{"formula": "Ca6MgRh2", "space_group": "Immm", "property": "electric field gradients and quadrupole couplings", "method": {"name": "r²SCAN", "program": "dft", "known_error": "In our tests on 74 crystals, none a known magnet or with a U, 83 quadrupole couplings lay typically 10% from the measured ones, but small ones can be far off, and in four salts with nearly degenerate d orbitals Fe's Mössbauer splittings were mostly 1.6 to 3 times too large."}, "notes": ["The gradients are for atoms at rest. Vzz is the tensor's principal value of largest size. A coupling is the size of eQVzz/h, for the isotope's tabulated quadrupole moment Q (Stone, IAEA, INDC(NDS)-0833, 2021). A site's number counts its element's sites in the structure's order.", "The gradients are those of the magnetic state, whose order, uneven filling of the orbitals or slight distortion can give a site a gradient or an asymmetry that the structure's symmetry forbids. Where it makes a site's atoms differ, the largest is given. An NQR line leaves out the hyperfine field of that order, which would split it."], "caution": "Some of these results are doubtful; see the notes after them.", "values": {"sites": {"Ca1": {"Vzz_1e21_V_per_m2": 2.16, "asymmetry": 0.45, "isotope": "43Ca", "quadrupole_coupling_size_MHz": 2.13, "highest_NQR_line_MHz": 0.447}, "Ca2": {"Vzz_1e21_V_per_m2": -1.13, "asymmetry": 1.0, "isotope": "43Ca", "quadrupole_coupling_size_MHz": 1.12, "highest_NQR_line_MHz": 0.214}, "Ca3": {"Vzz_1e21_V_per_m2": -3.47, "asymmetry": 0.16, "isotope": "43Ca", "quadrupole_coupling_size_MHz": 3.42, "highest_NQR_line_MHz": 0.732}, "Mg1": {"Vzz_1e21_V_per_m2": -2.97, "asymmetry": 0.04, "Vzz_axis": "along b (towards a neighbouring Rh)", "isotope": "25Mg", "quadrupole_coupling_size_MHz": 14.3, "highest_NQR_line_MHz": 4.29}, "Mg2": {"Vzz_1e21_V_per_m2": -0.2, "asymmetry": 0.61, "Vzz_axis": "along a", "isotope": "25Mg", "quadrupole_coupling_size_MHz": 0.95, "highest_NQR_line_MHz": 0.268}, "Rh1": {"Vzz_1e21_V_per_m2": 5.6, "asymmetry": 0.65}, "Rh2": {"Vzz_1e21_V_per_m2": -4.37, "asymmetry": 0.03}}}, "structure": {"cell": {"a": 9.814, "b": 9.805, "c": 11.012}, "sites": [["Ca", "8l", 0, 0.2071, 0.243], ["Ca", "8m", 0.3274, 0, 0.3396], ["Ca", "8n", 0.2948, 0.1781, 0], ["Mg", "2a", 0, 0, 0], ["Mg", "2c", 0.5, 0.5, 0], ["Rh", "4g", 0, 0.284, 0], ["Rh", "4j", 0.5, 0, 0.1253]], "relaxed_in": "r²SCAN", "starting_structure": "a calculated one from the Alexandria database"}, "ground_state": {"method": "r²SCAN", "program": "dft", "energy_above_hull_meV_per_atom": 26, "magnetic_order": "antiferromagnetic"}, "notes_on_the_results": {"notes": ["At Ca1, Ca2, Ca3, Rh1 and Rh2, a coarser mesh of k-points may change the gradient by up to a quarter, or by 0.04 × 10²¹ V/m² where it is small.", "Where the asymmetry is near 1, Vzz's sign and axis say little.", "The remaining notes are on the crystal's structure and ground state.", "Each spin is spread over several atoms or lies between them. The spin density's absolute value adds up to 1.03 μB per formula unit, and the moments within atomic spheres, without their signs, to 0.08. The state that counts as parallel spins has a net moment of 0.51 μB per formula unit, though part of that state's own spin density is opposed, so that its absolute value adds up to 0.80. DFT often gives a metal weak moments that the real one lacks, so this one's may not be real."]}, "run_times": {"this_property": ["r²SCAN single point with electric field gradients, 2 runs (36 atoms, spin-polarised): 6.2 min (54 k-points) and 11 min (96 k-points) on 16 vCPUs (Intel Xeon).", "r²SCAN single point with electric field gradients, 2 runs (36 atoms, spin-polarised): 20 min (54 k-points) and 29 min (96 k-points) on 32 vCPUs (Intel Xeon).", "Together these used 31 vCPU-hours."]}}